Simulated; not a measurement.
{"formula": "NaNiRuF6", "space_group": "C2/m", "property": "relaxed structure and formation energy", "method": {"name": "r²SCAN+U (U = 2.4 eV on Ni)", "program": "dft", "known_error": "On oxides and halides with a U in our tests, it missed measured formation enthalpies by 0.03 eV per atom and volumes by 1% on average. Its competing phases and elements may have used any of our builds. Put on one zero, their energies agreed within 0.13 meV per atom in nine of ten, but about one magnetic run in fifty ended in another state."}, "notes": ["A learned potential took the relaxation's first steps, and DFT finished it. No distortion of lower symmetry was looked for, except any that an order of spins or orbitals brings, so the crystal may be unstable against one.", "The hull is built from a list of measured and predicted phases of these elements, in the same method. Most of those were relaxed by a learned potential and then loosely by DFT, which in a few left the potential's cell as it was.", "The energies of the metals with a U, and of O₂, F₂ and Cl₂, each have a shift that is fitted to measured formation enthalpies.", "In our tests on fluorides of Cr and Co, the method favoured the metal's higher valence by about 0.2 eV per metal atom, which bears on the energy above the hull.", "A label such as Ni1 counts that element's sites, in the structure's order.", "The formation energy is relative to bcc Na, Ni's fitted energy, hcp Ru and F₂'s fitted energy.", "Our list of phases has no other structure of this formula, so none was compared.", "The calculation leaves out spin–orbit coupling, which is strong on Ru, and can change or remove the moments, and with them the order and any gap.", "r²SCAN+U can choose the wrong magnetic order, or give one to a crystal that really has none."], "caution": "Some of these results are doubtful; see the notes after them.", "values": {"formation_energy_eV_per_atom": -2.21, "energy_above_hull_meV_per_atom": 108, "band_gap_eV": 0.65, "gap_is_direct": true, "least_direct_gap_eV": 0.65, "density_g_per_cm3": 3.49, "volume_Å3_per_atom": 15.69, "magnetic_order": "ferrimagnetic", "kind_of_order_is_decided_in_this_method": true, "net_moment_μB_per_formula_unit": 1.0, "dimensions_of_bonding": 3, "is_polar": false, "nearest_neighbours_Å": {"Ni–F": 1.97, "Ru–F": 1.97, "Na–F": 2.37}, "neighbours": {"Na": "6 F at 2.37 to 2.72 Å", "Ni1 and Ni2": "6 F at 1.97 to 2.02 Å [NiF₆ octahedron, angles 83 to 97°]", "Ru": "6 F (2 at 1.97, 2 at 1.98 and 2 at 2.03 Å) [RuF₆ octahedron, angles 81 to 99°]", "F1": "2 Ni at 1.97 and 1.98 Å (135° apart) and 1 Na at 2.37 Å", "F2": "2 Ru at 2.03 Å (132° apart) and 1 Na at 2.44 Å", "F3": "1 Ru at 1.97 Å, 1 Ni at 2.02 Å (Ru–F–Ni 136°) and 1 Na at 2.72 Å", "F4": "1 Ru at 1.98 Å, 1 Ni at 2.00 Å (Ru–F–Ni 134°) and 1 Na at 2.39 Å"}, "shortest_distances_of_other_pairs_Å": {"Na–Ni": 3.03, "Na–Ru": 3.24, "Ni–Ni": 3.65, "Ni–Ru": 3.67, "Ru–Ru": 3.72}, "lowest_mixture_of_other_formulas": [{"formula": "Na2RuF6", "space_group": "P4_2/mnm", "share_of_atoms": 0.5, "formation_energy_eV_per_atom": -2.541, "structure_is_by_analogy": true}, {"formula": "NiF2", "space_group": "P4_2/mnm", "share_of_atoms": 0.25, "formation_energy_eV_per_atom": -2.309, "structure_is_from": "the Materials Project"}, {"formula": "NiRuF6", "space_group": "R-3", "share_of_atoms": 0.222, "formation_energy_eV_per_atom": -2.116, "structure_is_from": "Alexandria"}, {"formula": "Ru", "share_of_atoms": 0.028}], "energy_above_that_mixture_meV_per_atom": 108}, "structure": {"cell": {"a": 12.64, "b": 7.442, "c": 7.292, "beta": 124.57}, "sites": [["Na", "4i", 0.2801, 0, 0.3901], ["Ni", "2a", 0, 0, 0], ["Ni", "2c", 0, 0, 0.5], ["Ru", "4e", 0.25, 0.25, 0], ["F", "4i", 0.0727, 0, 0.3211], ["F", "4i", 0.3256, 0, 0.1069], ["F", "8j", 0.1267, 0.1981, 0.6798], ["F", "8j", 0.1319, 0.1913, 0.0873]], "relaxed_in": "r²SCAN+U (U = 2.4 eV on Ni)", "before_relaxation": {"source": "a calculated one from the Alexandria database", "space_group": "Imma", "cell": {"a": 7.255, "b": 7.365, "c": 10.555}, "sites": [["Na", "4e", 0, 0.25, 0.5303], ["Ni", "4c", 0.25, 0.25, 0.25], ["Ru", "4a", 0, 0, 0], ["F", "4e", 0, 0.25, 0.3195], ["F", "4e", 0, 0.25, 0.9234], ["F", "16j", 0.2125, 0.0521, 0.1177]]}}, "notes_on_the_results": {"notes": ["The crystal's relaxation moved far from the starting structure.", "The crystal's relaxation began in space group Imma with 18 atoms in the primitive cell, and didn't keep that symmetry.", "Through its 6 F, Na shares faces with 1 Ni and 2 Ru, and corners with 3 Ni. Through its 6 F, Ni1 shares faces with 2 Na, and corners with 2 Ni (Ni–F–Ni 135°) and 4 Ru. Through its 6 F, Ni2 shares corners with 6 Na, 2 Ni (Ni–F–Ni 135°) and 4 Ru. Through its 6 F, Ru shares faces with 2 Na, and corners with 4 Ni and 2 Ru (Ru–F–Ru 132°).", "Occupations of the d shells' natural orbitals, out of 1 for each spin, with U = 2.4 eV on Ni: Ni2, majority 1.00 × 3, 0.99 × 2 and minority 1.00 × 3, 0.11, 0.10; Ni1, majority 1.00 × 3, 0.99 × 2 and minority 1.00 × 3, 0.11, 0.10.", "The band gap is direct, at the zone-boundary point k = (1, 0, 0). Both edges of the gap belong to the minority spin. The valence bands are as high at the zone-boundary point k = (0, 0, 0.5), to within 0.01 eV. Here k is in the reciprocal axes of the conventional cell.", "The crystal has moments on Ru, which has no U, and in our tests on such compounds the gap in r²SCAN+U was typically a third of HSE06's."]}, "run_times": {"relaxation_and_ground_state": ["The learned potential PET-OMat, first guess at the structure, which DFT may not use (18 atoms): 10 s on 4 vCPUs (AMD EPYC).", "r²SCAN+U single point, 6 runs (18 atoms): from 15 s (4×4×4 k-mesh, light settings) to 37 s (4×4×4 k-mesh, spin-polarised, light settings) on 4 vCPUs (Intel Xeon), summing to 3.1 min.", "r²SCAN+U single point, 17 runs (spin-polarised): from 6 s (18 atoms, 4×4×4 k-mesh, light settings) to 41 s (36 atoms, 32 k-points, light settings) on 16 vCPUs, summing to 6.0 min.", "r²SCAN+U search for the lowest filling of the orbitals (18 atoms, 2×2×2 k-mesh, spin-polarised, light settings): 5.4 min on 4 vCPUs (Intel Xeon).", "r²SCAN+U relaxation, 3 runs (spin-polarised): from 15 s (18 atoms, 72 k-points, 7 steps) to 49 s (36 atoms, 36 k-points, 5 steps) on 16 vCPUs, summing to 93 s.", "r²SCAN+U single point with band energies, 2 runs (18 atoms, 5×5×5 k-mesh, spin-polarised): 32 s (bands at 35 k-points) and 53 s (bands at 142 k-points) on 16 vCPUs (Intel Xeon).", "Together these used 3.0 vCPU-hours."]}}